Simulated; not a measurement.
{"fragment": "Al(Me-amd)(CH3)", "formula": "AlC5H12N2", "abbreviations": {"Me-amd": "N,N'-dimethylacetamidinate, C4H9N2"}, "face": "θ-CuAl₂(001)", "about": "Part of a network of reactions for the thermal atomic layer deposition of CuAl2 on itself. The slab was cut from the crystal at rev-vdW-DF2's lattice (a = 6.044, c = 4.870 Å), and is 7.1 Å thick, with its lowest 55% of atoms held and Al outermost. In rev-vdW-DF2 it had the lowest surface energy of 29 endings of 9 low-index faces that aren't polar, each in its smallest cell, at chemical potentials midway between those of the film's equilibria with its two neighbouring solids. In rev-vdW-DF2's tests of this slab with Cl, CO and an adatom, a finer k-mesh than the energies' moved an energy of adsorption by up to 0.07 eV (5.8%), a wider cell (where the site was the same) by 0.02 eV (1.8%), and more held layers by 0.10 eV (8.0%), where the percentages are of those energies' mean size. The film is taken to be this form of the crystal, though it may grow in another, or be amorphous.", "method": "Plane-wave PAW DFT. rev-vdW-DF2 made the structures and vibrations, from starts that learned potentials proposed, and r²SCAN+rVV10, optB88-vdW and RPBE are single points on those structures. optB88-vdW is close kin to rev-vdW-DF2, so their agreement shows little, and RPBE has no dispersion, so it binds large fragments too weakly. A star marks what is adsorbed. Each fragment is alone in its cell on a clean face, where a film that grows is crowded and rough. Energies are electronic, with no zero-point energy unless they say so. The slab is Al64Cu24, with its lowest 48 atoms held, in a cell of 1.46 nm² by 25 Å, with a dipole correction. Its k-mesh is 3×3 for structures and 3×3 for energies, which are extrapolated from a Gaussian smearing of 0.2 eV. Each energy had a search for lower electronic states. rev-vdW-DF2's also tested for a magnet, and the other methods have spin only where it found one. Free molecules and solids were relaxed in rev-vdW-DF2 too, in cells and meshes of their own, and each method has one cutoff for them and the slab. Atoms count as bonded within 1.22 times the sum of their covalent radii plus 0.1 Å, and hollows of different stacking aren't told apart. Wavenumbers are with the slab held still, so by the reduced mass the stretch of a bond to one of its atoms is too low, by up to about half where that atom is much the lighter.", "search": "The learned potential PET-MAD relaxed 112 starts, which were made by docking it at random sites. It then tried 96 changes to the lowest. Another learned potential relaxed 144 more starts. DFT relaxed 4 of the proposed structures.", "known_errors": ["Against 9 binding energies of H, O and small molecules on Ru, Rh and Ir, derived from measurements, the mean absolute error was 0.33 eV (29% of the mean size) in rev-vdW-DF2, 0.49 (43%) in r²SCAN+rVV10, 0.33 (29%) in optB88-vdW and 0.29 (25%) in RPBE. In rev-vdW-DF2, all of them were too strong. RPBE's error is mostly that of NH₃ and two alkanes, which it binds too weakly or not at all. In rev-vdW-DF2, 7 differences between them of over 0.2 eV (0.61 on average) were 25% off, and 100% had the right sign. So rev-vdW-DF2 missed our pass mark (0.2 eV and 25%, with differences under 50% off and 85% right in sign). Trends between faces are barely tested. No measured case had a halogen, a precursor or a large ligand, or was on Mo or a compound.", "In all 26 whole reactions that were checked against tabulated enthalpies (of metal halides, carbonyls and RuO₄), all four methods put the way from the gaseous precursor to the film too far uphill, by a mean 1.6 to 1.9 eV a molecule (47% to 57% of the mean size). Their spread doesn't show this error, and how it's shared among the steps is unknown.", "A random 75 early fragments were searched again, about three times as hard and from another seed. In rev-vdW-DF2 that found a state over 0.1 eV lower (3% of a mean formation energy) in 6 of them, by at most 0.8 eV. The larger ones among them had had about 50 to 65 starts on PET-MAD, where later ones have 112."], "first_starts_that_became_something_else_on_PET-MAD": {"Al(Me-amd)* + CH3*": 1}, "formation_energy_eV": {"reaction": "Al(solid) + 5 CH4(g) + 2 NH3(g) → Al(Me-amd)(CH3)* + 7 H2(g)", "rev-vdW-DF2": 2.52, "r²SCAN+rVV10": 3.1, "optB88-vdW": 2.13, "RPBE": 4.87, "range": "2.74 eV, 87% of their mean size (0.97 eV without RPBE)", "signs": "agree"}, "in_rev-vdW-DF2": {"bonded": "Al to 3 Al; N to 1 Al (×2); C to 1 Al", "bonds_to_the_slab_Å": {"Al1–Al(s)": [2.61, 3.03, 3.03], "N10–Al(s)": [1.97], "C11–Al(s)": [2.11], "N16–Al(s)": [1.97]}, "own_bonds_Å": {"Al1–C2": 1.97, "Al1–N10": 1.98, "C6–N10": 1.47, "N10–C11": 1.54, "C11–C12": 1.52, "Al1–N16": 1.98, "C11–N16": 1.54, "N16–C17": 1.47}, "bader_charge_e": "not given, as its basins were doubtful", "work_function_eV": {"clean": 4.06, "with_it": 3.72}, "largest_move_of_a_slab_atom_Å": 0.5, "poses_and_their_eV_above_it_on_the_structures_mesh": [["Al to 3 Al; N to 1 Al (×2); C to 1 Al", 0.0], ["Al to 4 Al and 1 Cu; N to 1 Al (×2); C to 1 Al", 0.04], ["Al to 2 Al; N to 1 Al (×2); C to 1 Al", 0.05], ["Al to 4 Al and 1 Cu; N to 1 Al (×2)", 0.46]], "structure_Å": "Al1 0.00 0.00 2.50; C2 -0.37 -0.37 4.40; H3 0.25 0.24 5.08; H4 -1.42 -0.17 4.64; H5 -0.18 -1.43 4.64; C6 -0.35 2.97 2.87; H7 -0.03 3.97 2.54; H8 -1.44 2.92 2.77; H9 -0.09 2.84 3.93; N10 0.25 1.91 2.04; C11 1.78 1.78 2.06; C12 2.39 2.39 3.32; H13 1.98 1.97 4.26; H14 2.23 3.47 3.32; H15 3.47 2.23 3.32; N16 1.91 0.25 2.04; C17 2.97 -0.35 2.87; H18 2.84 -0.09 3.93; H19 3.97 -0.03 2.54; H20 2.92 -1.44 2.77; Al(s) 1.88 -0.30 0.14; Al(s) -1.09 -1.08 0.38; Al(s) -0.30 1.88 0.14; Al(s) 2.65 2.65 0.35"}, "run_times": ["a search for a fragment's poses with the learned potential PET-MAD (108 atoms): 1,035 s on 16 vCPUs (AMD EPYC).", "relaxations with a learned potential, and not DFT (108 atoms): 13 s on one shared H100.", "rev-vdW-DF2 relaxation of a slab, 5 runs (88 to 108 atoms): 45 to 310 s each on 16 vCPUs (AMD EPYC).", "rev-vdW-DF2 single point on a slab, with a search for lower electronic states, 4 runs (88 to 108 atoms): 29 to 387 s each on 16 vCPUs (AMD EPYC).", "r²SCAN+rVV10 single point on a slab, with a search for lower electronic states, 2 runs (88 to 108 atoms): 112 to 193 s each on 16 vCPUs (AMD EPYC).", "optB88-vdW single point on a slab, with a search for lower electronic states, 2 runs (88 to 108 atoms): 32 to 49 s each on 16 vCPUs (AMD EPYC).", "RPBE single point on a slab, with a search for lower electronic states, 2 runs (88 to 108 atoms): 34 to 49 s each on 16 vCPUs (AMD EPYC).", "rev-vdW-DF2 force constants of an adsorbate by finite differences in the DFT code, 4 runs (108 atoms): 665 to 1,070 s each on 16 vCPUs (AMD EPYC)."]}